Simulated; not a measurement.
{"formula": "YCu9Ga2", "space_group": "I4_1/amd", "property": "optical response and colour of a metal", "method": {"name": "r²SCAN", "program": "dft", "known_error": "In our tests on 21 metals, its reflectance near 633 nm missed the measured one by 4 percentage points in the median, but by 19 to 28 in copper, TiN and AuAl₂, and in an earlier test by 38 in VN."}, "notes": ["The spectrum is that of independent particles, without local fields or spin–orbit coupling. The free electrons' damping isn't calculated, but taken as 0.1 eV. The transitions between bands are smeared by 0.1 eV, and their lifetimes, which would smooth peaks and dips, are left out.", "A reflectance is a flat surface's at normal incidence, and the colour is that of its mirror reflection in daylight. They and ε are means over polarisations. The film is free-standing and has that mean ε, and the sunlight is AM1.5G. The sphere is far smaller than the wavelength, and a value for a range is a mean over photon energy.", "r²SCAN puts the filled d bands of Cu too high, so any transitions from them begin too low, in a true metal by some tenths of an eV.", "The lowest plasmon is taken as the first energy at which ε₁ rises through zero with an ε₂ under 2, or under 5 if that zero is sharp. The strongest peak of energy loss can lie far higher. Over 8 eV ε₁ often grazes zero, so the plasmon can be many eV wide, and another zero could have counted. Its energy hasn't been tested against measurement."], "values": {"unscreened_plasma_energy_of_free_electrons_eV": 4.38, "polarisation_of_plasmon_and_onset": "none, as they are those of the mean ε", "lowest_plasmon_eV": 13.25, "interband_onset_eV": null, "reflectance_percent": {"450 nm": 55, "550 nm": 61, "633 nm": 71, "650 nm": 73}, "permittivity_at_633_nm": {"ε1": -11, "ε2": 9.5}, "interband_ε2": {"0.5 eV": 186, "0.75 eV": 73, "1 eV": 39, "1.25 eV": 20, "1.5 eV": 13, "2 eV": 9.4, "3 eV": 9.7, "5 eV": 6.8}, "plasmonic_quality_−ε1/ε2_at_633_nm": 1.2, "colour_CIELAB": {"L*": 83, "a*": 4, "b*": 7, "C*": 8}, "sunlight_absorbed_by_an_opaque_piece_percent": 25, "daylight_through_a_10_nm_film_percent": 36, "width_of_hyperbolic_range_eV": 0.0, "absorption_of_a_small_sphere_in_water_um2_per_um3": {"400 to 700 nm": 23, "700 to 1350 nm": 2.5}, "mean_interband_ε2_from_800_to_2500_nm": 53}, "structure": {"origin_choice": 2, "cell": {"a": 9.985, "c": 6.544}, "sites": [["Y", "4a", 0, 0.75, 0.125], ["Cu", "4b", 0, 0.25, 0.375], ["Cu", "32i", 0.1223, 0.0415, 0.1802], ["Ga", "8d", 0, 0, 0.5]], "relaxed_in": "r²SCAN", "starting_structure": "a calculated one from the Alexandria database"}, "ground_state": {"method": "r²SCAN", "program": "dft", "energy_above_hull_meV_per_atom": 35, "magnetic_order": "none"}, "notes_on_the_results": {"notes": ["With the transitions between bands, the lowest plasmon lies at 13.25 eV, where the mean ε₁ rises through zero and ε₂, with the free electrons' part, is 1.2.", "Up to 8 eV, the mean ε₂ of the transitions between bands has a local peak of 7.4 at 4.8 eV. It is already over 1 at 0.3 eV, the lowest energy that is looked at, so no onset is given. A clear window, in which it stays under 1 just above the plasmon, is looked for only where the plasmon lies under 5 eV.", "At 633 nm, by axis, ε is −13 + 8.5i across c and −8.0 + 12i along c. Depending on the polarisation, it reflects 75% across c and 62% along c, a contrast of 13 points.", "The absorption of a small sphere of it in water has no strong, clear peak between 0.5 and 5 eV, but rises to 75 μm² per μm³ by 5 eV. The sphere's plasmon needs ε₁ near −3.5 and a small ε₂."]}, "run_times": {"this_property": ["r²SCAN single point with independent-particle optics (24 atoms, 180 k-points, 90-point k-mesh for the optics, 324 bands, k·p interpolation between the k-points): 6.4 min on 4 vCPUs (Intel Xeon)."]}}